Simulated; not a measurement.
{"formula": "YScCo2Al", "space_group": "Imm2", "property": "electric field gradients and quadrupole couplings", "method": {"name": "r²SCAN", "program": "dft", "known_error": "In our tests on 74 crystals, none a known magnet or with a U, 83 quadrupole couplings lay typically 10% from the measured ones, but small ones can be far off, and in four salts with nearly degenerate d orbitals Fe's Mössbauer splittings were mostly 1.6 to 3 times too large."}, "notes": ["The gradients are for atoms at rest. Vzz is the tensor's principal value of largest size. A coupling is the size of eQVzz/h, for the isotope's tabulated quadrupole moment Q (Stone, IAEA, INDC(NDS)-0833, 2021).", "The gradients are those of the magnetic state, whose order, uneven filling of the orbitals or slight distortion can give a site a gradient or an asymmetry that the structure's symmetry forbids. Where it makes a site's atoms differ, the largest is given. An NQR line leaves out the hyperfine field of that order, which would split it.", "The remaining notes are on the crystal's structure and ground state.", "r²SCAN puts the magnetic metals Cr, Fe and Co too low in energy beside many of their compounds, so one that has been made can seem unstable, most of all where that element is among its competing phases.", "r²SCAN can give a metal moments that are too large, or that the real one lacks, and can choose the wrong order."], "caution": "Some of these results are doubtful; see the notes after them.", "values": {"sites": {"Y": {"Vzz_1e21_V_per_m2": -5.69, "asymmetry": 0.82}, "Sc": {"Vzz_1e21_V_per_m2": -2.98, "asymmetry": 0.64, "isotope": "45Sc", "quadrupole_coupling_size_MHz": 15.9, "highest_NQR_line_MHz": 3.25}, "Co": {"Vzz_1e21_V_per_m2": 1.42, "asymmetry": 0.61, "isotope": "59Co", "quadrupole_coupling_size_MHz": 14.4, "highest_NQR_line_MHz": 2.97}, "Al": {"Vzz_1e21_V_per_m2": 3.06, "asymmetry": 0.75, "Vzz_axis": "along c", "isotope": "27Al", "quadrupole_coupling_size_MHz": 10.8, "highest_NQR_line_MHz": 2.99}}}, "structure": {"cell": {"a": 4.065, "b": 5.242, "c": 8.161}, "sites": [["Y", "2a", 0, 0, 0], ["Sc", "2a", 0, 0, 0.4122], ["Co", "4d", 0, 0.2845, 0.7091], ["Al", "2b", 0, 0.5, 0.2048]], "relaxed_in": "r²SCAN", "starting_structure": "a calculated one from the Open Quantum Materials Database"}, "ground_state": {"method": "r²SCAN", "program": "dft", "energy_above_hull_meV_per_atom": 60, "magnetic_order": "antiferromagnetic"}, "notes_on_the_results": {"notes": ["By Löwdin's projections, Al's p orbital along the axis of Vzz holds 0.84 electrons, and the two across it 0.92 each on average. These counts move charge from anions to cations, so they compare only between sites with like neighbours, and to about 0.03 electron. In our tests an imbalance of under 0.2 electron followed the gradient poorly.", "At Y, Sc and Co, a coarser mesh of k-points may change the gradient by up to a quarter, or by 0.04 × 10²¹ V/m² where it is small.", "Where the asymmetry is near 1, Vzz's sign and axis say little."]}, "run_times": {"this_property": ["r²SCAN single point with electric field gradients, 2 runs (10 atoms, spin-polarised): 1.8 min (1,024 k-points) and 3.3 min (2,304 k-points) on 16 vCPUs (AMD EPYC).", "r²SCAN single point (10 atoms, 576 k-points, spin-polarised): 66 s on 16 vCPUs (AMD EPYC).", "Together these used 1.7 vCPU-hours."]}}